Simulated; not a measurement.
{"formula": "Ag2ZrTe3", "space_group": "C2/m", "property": "Seebeck coefficient against doping and temperature", "of": {"carriers": "holes"}, "method": {"name": "Boltzmann equation at a constant relaxation time, on r²SCAN's bands with spin–orbit coupling and without rVV10", "program": "The DFT code and BoltzTraP2 26.3.1", "known_error": "In our tests on 18 doped crystals with gaps under 1 eV in r²SCAN, it missed 76 measured coefficients by 24 μV/K in the median, and nine in ten by under 100. Our checks add no k-points between the lines that a note describes, so a value can occasionally be off by several times what they show, above all where many bands cross near an edge, as in a supercell."}, "notes": ["The undoped values hang on the gap, and the coefficient above all on the assumption that electrons and holes have the same relaxation time. At 300 K they hold only for a perfect crystal, since a real one's defects can outnumber so few carriers.", "Each mass is that of one parabolic band with as many holes and the same conductivity or Seebeck coefficient. Those are of the holes alone, and count the undoped crystal's own among them.", "The values without an axis are for grains of all orientations side by side. In so low a symmetry the axes are the conductivity's principal ones, which are found anew at each doping and temperature.", "While one sign of carrier conducts, the coefficient depends on how the relaxation time changes with energy, and not on its length. The second set of values has scattering in proportion to the density of states, which in doped crystals missed measurements by more, nearly always falling short, and sometimes had the wrong sign.", "Doping only moves the Fermi level in the static crystal's bands, which is crude at 10²¹ per cm³. Phonon drag and polarons are left out, and whether the crystal can be so doped or so heated isn't calculated.", "The remaining notes are on the crystal's structure and ground state.", "r²SCAN+rVV10 puts Cu's and Ag's filled d levels too high, so such a compound's gap is typically 0.6 to 1.1 eV too narrow, and can close."], "caution": "Some of these results are doubtful; see the notes after them.", "values": {"net_doping_per_cm3": [1e+18, 1e+19, 1e+20, 1e+21], "seebeck_coefficient_microvolt_per_K": {"300 K": [492, 298, 130, 52], "600 K": [244, 391, 220, 91], "900 K": [66, 188, 271, 122]}, "seebeck_coefficient_with_scattering_by_density_of_states_microvolt_per_K": {"300 K": [401, 214, 77, 9], "600 K": [309, 314, 142, 34], "900 K": [97, 182, 192, 65]}, "seebeck_coefficient_by_axis_microvolt_per_K": {"best conducting": {"300 K": [500, 305, 126, 78], "600 K": [64, 382, 195, 122], "900 K": [-38, 110, 310, 152]}, "second": {"300 K": [476, 285, 137, 21], "600 K": [423, 407, 259, 51], "900 K": [209, 295, 241, 80]}, "third": {"300 K": [495, 302, 129, 38], "600 K": [288, 383, 208, 67], "900 K": [137, 195, 250, 94]}}, "conductivity_over_relaxation_time_1e18_per_ohm_m_s": {"300 K": [0.046, 0.45, 4.0, 26], "600 K": [0.09, 0.37, 3.4, 24], "900 K": [0.62, 0.7, 2.9, 23]}, "conductivity_over_relaxation_time_by_axis_1e18_per_ohm_m_s": {"best conducting": {"300 K": [0.067, 0.67, 6.2, 38], "600 K": [0.12, 0.52, 4.7, 38], "900 K": [0.99, 1.0, 3.7, 37]}, "second": {"300 K": [0.044, 0.42, 3.4, 26], "600 K": [0.1, 0.38, 3.5, 23], "900 K": [0.56, 0.72, 3.5, 20]}, "third": {"300 K": [0.027, 0.26, 2.4, 13], "600 K": [0.05, 0.21, 1.9, 12], "900 K": [0.32, 0.37, 1.6, 10]}}, "undoped_seebeck_coefficient_microvolt_per_K": {"300 K": 207, "600 K": 72, "900 K": 50}, "undoped_seebeck_coefficient_with_scattering_by_density_of_states_microvolt_per_K": {"300 K": 624, "600 K": 208, "900 K": 85}, "undoped_seebeck_coefficient_by_axis_microvolt_per_K": {"best conducting": {"300 K": -195, "600 K": -139, "900 K": -54}, "second": {"300 K": 634, "600 K": 312, "900 K": 192}, "third": {"300 K": 396, "600 K": 206, "900 K": 133}}, "undoped_conductivity_over_relaxation_time_1e18_per_ohm_m_s": {"300 K": 0.00029, "600 K": 0.079, "900 K": 0.62}, "undoped_conductivity_over_relaxation_time_by_axis_1e18_per_ohm_m_s": {"best conducting": {"300 K": 0.0004, "600 K": 0.12, "900 K": 0.99}, "second": {"300 K": 0.0003, "600 K": 0.079, "900 K": 0.55}, "third": {"300 K": 0.00016, "600 K": 0.042, "900 K": 0.31}}, "undoped_carriers_of_each_sign_per_cm3": {"300 K": 3900000000000000.0, "600 K": 1.3e+18, "900 K": 1.1e+19}, "fermi_level_below_the_valence_band_top_eV": {"300 K": [-0.07, -0.01, 0.07, 0.25], "600 K": [-0.19, -0.1, 0.03, 0.23], "900 K": [-0.21, -0.18, -0.03, 0.21]}, "conductivity_mass_in_electron_masses": {"300 K": [0.61, 0.62, 0.7, 1.1], "600 K": [0.78, 0.78, 0.83, 1.2], "900 K": [0.94, 0.95, 0.98, 1.2]}, "seebeck_mass_in_electron_masses": {"300 K": [0.98, 1.0, 1.1, 1.8], "600 K": [1.2, 1.2, 1.2, 1.6], "900 K": [1.3, 1.3, 1.4, 1.5]}, "highest_power_factor_over_relaxation_time_1e10_W_per_m_K2_s": {"300 K": 7.2, "600 K": 21, "900 K": 35}, "doping_at_that_power_factor_per_cm3": {"300 K": 9e+20, "600 K": 6e+20, "900 K": 7e+20}, "seebeck_coefficient_at_that_power_factor_microvolt_per_K": {"300 K": 56, "600 K": 111, "900 K": 145}, "with_a_coefficient_of_at_least_100_microvolt_per_K": {"highest_power_factor_over_relaxation_time_1e10_W_per_m_K2_s": {"300 K": 6.8}, "doping_at_that_power_factor_per_cm3": {"300 K": 8e+19}, "seebeck_coefficient_at_that_power_factor_microvolt_per_K": {"300 K": 142}}, "gap_of_these_bands_eV": 0.48}, "structure": {"cell": {"a": 21.019, "b": 4.216, "c": 7.533, "beta": 92.97}, "sites": [["Ag", "4i", 0.04, 0, 0.1584], ["Ag", "4i", 0.2921, 0, 0.5506], ["Zr", "4i", 0.3536, 0, 0.9367], ["Te", "4i", 0.0962, 0, 0.8311], ["Te", "4i", 0.2429, 0, 0.1981], ["Te", "4i", 0.4217, 0, 0.6268]], "relaxed_in": "r²SCAN+rVV10", "starting_structure": "a calculated one, made by putting other elements into a structure from the Materials Project or the Crystallography Open Database and relaxing it with the learned potential PET-OMat"}, "ground_state": {"method": "r²SCAN+rVV10", "program": "dft", "energy_above_hull_meV_per_atom": 7, "magnetic_order": "none"}, "notes_on_the_results": {"notes": ["The undoped crystal's own electrons and holes change the coefficient by 10 μV/K or more up to 10¹⁹ per cm³ at 600 K and up to 10²⁰ at 900 K, and the second set's often at heavier doping and lower temperature too. Those values hang on the gap, and on giving electrons and holes the same relaxation time. r²SCAN usually makes a gap too narrow.", "The bands have a gap of 0.48 eV, against a gap of 0.57 eV without spin–orbit coupling.", "Within 0.3 eV of their top, the valence bands have maxima at Γ (one valley), at a point near k = (0.01, 0.14, 0) (2 valleys, 0.03 eV lower) and at a point near k = (0.4, 0, −0.08) (2 valleys, 0.18 eV lower). Here k is in the reciprocal axes of the conventional cell. Valleys with a barrier of under 15 meV between them count as one. Where two bands cross, the interpolation can make the crossing look like a valley.", "The sums count the calculated bands' states within 1.2 eV of the band edges, with BoltzTraP2's limit on the Fermi function's argument (fd._FD_XMAX) set to 60. For the second set, our script finds the mean squared velocity at each energy in bins of 0.005 meV, on up to eight randomly shifted k-meshes.", "BoltzTraP2 interpolated the bands from 588 k-points that symmetry leaves distinct, and misses further points near the edges by about 1 meV. The crystal's lattice planes lie up to 10.5 Å apart, so each k-point near a band edge was put on a line of 12 across the zone, at right angles to those planes. As a check, the sums were repeated with lines of half as many, and with a Fourier series that is smoother from one line to the next, each time with other random shifts. That changes the given tables of Seebeck coefficients and conductivities by 1% or less, with a coefficient's size taken as at least 86 μV/K and at most 500.", "The highest power factor is sought among the dopings of 10¹⁷ to 10²¹ per cm³ that give the coefficient the carriers' own sign, and leave the Fermi level within 0.5 eV of the gap. At 300 K its coefficient is under 100 μV/K in size, so the carriers' own conduction of heat would leave a poor thermoelectric."]}, "run_times": {"this_property": ["r²SCAN single point, 2 runs (12 atoms): 12 s (36 k-points) and 25 s (135 k-points) on 4 vCPUs (AMD EPYC).", "r²SCAN single point with band energies, 2 runs (12 atoms, 80 k-points): 8 s (bands at 31 k-points) and 19 s (bands at 133 k-points) on 16 vCPUs (AMD EPYC).", "r²SCAN single point with band energies (12 atoms, 80 k-points, bands at 10 k-points): 21 s on 4 vCPUs (AMD EPYC).", "r²SCAN+SOC single point with band energies, 3 runs (12 atoms, 60 k-points): from 28 s (bands at 40 k-points) to 63 s (bands at 123 k-points) on 16 vCPUs (AMD EPYC), summing to 2.6 min.", "r²SCAN+SOC single point with band energies, 2 runs (12 atoms, 60 k-points): 87 s (bands at 172 k-points) and 90 s (bands at 171 k-points) on 16 vCPUs (Intel Xeon).", "BoltzTraP2, band interpolation and Boltzmann transport, 3 runs (12 atoms, 12 bands): from 13 s to 15 s (both of those: 588 irreducible k-points) on 4 vCPUs (AMD EPYC), summing to 41 s.", "BoltzTraP2, band interpolation and search for valleys (12 atoms, 12 bands, 251 irreducible k-points): 4 s on 4 vCPUs (AMD EPYC).", "Together these used 1.7 vCPU-hours."]}}